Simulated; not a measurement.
{"reaction": "Rh(acac)3 + H2O → Rh(OH)(acac)2 + Hacac", "what": "Exchange of acac in tris(acetylacetonato)rhodium with H2O, in the gas", "ligands": {"acac": "acetylacetonato", "OH": "hydroxo"}, "about": "Each species is calculated as one uncharged molecule in vacuum, in its lowest form found, whatever its form in a real solid, liquid or vapour. Molecules are chosen to fill series, and some have never been made.", "series": ["Exchange of acac in M(acac)3 with H2O, in the gas", "Exchange of acac in Rh(acac)3 with a co-reactant, in the gas"], "method": {"program": "The DFT code, in Gaussian basis sets, with all electrons and scalar relativity (X2C).", "structures": "Shapes, conformers and spins were searched with the learned potential OrbMol-v2. The lowest few of each spin were then relaxed in PBE0-D3(BJ), which also gave the harmonic vibrations. That used x2c-TZVPPall on C and H, and the energies' basis on other atoms.", "energies": "Single points on those structures, each with a search for lower electronic states, in x2c-TZVPPall (quadruple zeta from K on) with added diffuse functions, and with no counterpoise correction. Open shells are unrestricted, and so is a singlet where that lowers it. Each species has the spin that is lowest in ωB97M-V, which is the main method. ωB97M(2) is a double hybrid. Its second-order term can fail badly for a partly filled d shell, above all in the first row.", "thermal_terms": "An ideal gas at 1 bar, of rigid rotors with PBE0-D3(BJ)'s unscaled harmonic vibrations. The entropy of modes under about 100 cm⁻¹ is damped by Grimme's formula. Only one conformer counts, so entropies and free energies of floppy molecules are rough. All the methods share these terms, and the spin–orbit shift.", "charges_and_bond_orders": "Intrinsic charges and spin populations come from the DFT code's own form of intrinsic atomic orbitals, and bond orders are Wiberg–Mayer indices in similar orbitals.", "spin_orbit_coupling": "Its shift is that of self-consistent two-component PBE0, in a triple-zeta basis with spin–orbit core potentials on heavy atoms. A light degenerate radical has its first-order lowering instead, and a free F, Cl or Br atom has its hydride's shift plus that lowering (an atom's from the DFT code's built-in PBE atom)."}, "check_against_measurements": "This reaction counts as unchecked, as the check had too few cases like it. On 30 measured exchange enthalpies (nearly all the mean, per ligand, of replacing all of a centre's halides, methyls or hydrides with HF or water), ωB97M-V is off by a mean of 5 kJ/mol (11%), and passes the marks that were set beforehand.", "check_of_the_search": "Of 139 random reactions that were searched again, with 2.5 times the effort and other random starts, 0 of 263 species and 2 of 32 saddles came out over 4 kJ/mol lower. The largest fall in a barrier was 41 kJ/mol (13%). The reaction enthalpies moved by a mean of 0.1 kJ/mol (0.04%). That leaves out 1 whose repeat hadn't ended.", "products_less_reactants": {"enthalpy_at_298_K_kJ_per_mol": {"ωB97M-V": 164.0, "PBE0-D3(BJ)": 158.2, "r²SCAN-D4": 166.5, "ωB97M(2)": 175.1}, "agreement": "The 4 values agree on its sign. They span 17 kJ/mol, or 10% of ωB97M-V's.", "its_parts_kJ_per_mol": {"ωB97M-V electronic energy": 165.8, "spin–orbit shift": -0.5, "PBE0-D3(BJ) zero-point energy": 2.2, "heating to 298 K": -3.5}, "PBE0-D3(BJ)_entropy_at_298_K_J_per_mol_K": 77, "ωB97M-V_Gibbs_energy_at_1_bar_kJ_per_mol": {"298 K": 141, "500 K": 124, "700 K": 106}, "D3(BJ)_dispersion's_part_of_PBE0's_value_kJ_per_mol": 16.8}, "barrier": {"path": "One step, in the reactant's spin, in which one molecule of the co-reactant binds to the centre, and passes a hydrogen to the leaving ligand's donor atom. No other mechanism was searched, and one may be faster. Any complex of the two reactants isn't calculated here. Where a Lewis acid meets a base such as NH3 or H2O, the barrier from their complex can be higher by 100 kJ/mol or more.", "search": "It's the lowest found in 96 tries with the learned potential OrbMol-v2, refined in PBE0-D3(BJ). Only the potential's own saddle, which lies close by, was followed downhill to both sides.", "check_against_measurements": "This kind of step is unchecked, as the check had no such case. A check on 9 measured activation energies (of β-hydride elimination from alkyls of B, Al and Ga, and of the decay of SiH4, Si2H6 and GeH4) missed its marks, as only 5 gave a saddle in PBE0. With ωB97M-V added for such saddles, 9 of the same cases give one, and ωB97M-V is off by a mean of 10 kJ/mol (6.3%), and most on Si2H6, whose saddle lies under its products. Its changes between like molecules are 83% off, and too few are clear for a verdict.", "notes": ["In enthalpy the saddle lies below the separate products, so parting those takes more than this barrier."], "from_the_separate_reactants_to_the_saddle_without_tunnelling": {"enthalpy_at_298_K_kJ_per_mol": {"ωB97M-V": 100.7, "PBE0-D3(BJ)": 102.9, "r²SCAN-D4": 103.9, "ωB97M(2)": 107.6}, "agreement": "The 4 values agree on its sign. They span 7 kJ/mol, or 7% of ωB97M-V's.", "its_parts_kJ_per_mol": {"ωB97M-V electronic energy": 106.0, "spin–orbit shift": -0.1, "PBE0-D3(BJ) zero-point energy": -0.3, "heating to 298 K": -4.8}, "PBE0-D3(BJ)_entropy_at_298_K_J_per_mol_K": -136, "ωB97M-V_Gibbs_energy_at_1_bar_kJ_per_mol": {"298 K": 141, "500 K": 169, "700 K": 197}, "D3(BJ)_dispersion's_part_of_PBE0's_value_kJ_per_mol": -10.6}, "saddle_in_PBE0-D3(BJ)": {"imaginary_wavenumber_cm⁻¹": 548, "breaking": [{"bond": "O–H", "length_Å": 1.452, "order": 0.26}, {"bond": "Rh–O", "length_Å": 2.098, "order": 0.28}], "forming": [{"bond": "O–H", "length_Å": 1.091, "order": 0.53}, {"bond": "Rh–O", "length_Å": 1.982, "order": 0.53}], "moving_hydrogen's_intrinsic_charge_e": 0.39, "centre's_intrinsic_charge_e": 1.21, "atoms_Å": "Rh 0.000 0.000 0.000; C 2.572 -0.107 3.404; C 1.974 -0.448 2.071; O 1.049 0.324 1.697; C 2.486 -1.542 1.361; C 2.078 -1.993 0.103; C 2.782 -3.161 -0.517; O 1.152 -1.508 -0.611; H 1.788 -0.141 4.164; H 2.948 0.917 3.378; H 3.377 -0.782 3.684; H 3.292 -2.088 1.830; H 2.060 -3.962 -0.690; H 3.175 -2.866 -1.492; H 3.593 -3.534 0.105; C -2.723 -2.168 2.355; C -2.073 -1.004 1.671; O -1.026 -1.317 1.023; C -2.638 0.262 1.788; C -2.159 1.442 1.205; C -2.911 2.720 1.420; O -1.131 1.555 0.485; H -3.589 -1.867 2.940; H -3.030 -2.898 1.604; H -1.996 -2.657 3.005; H -3.537 0.340 2.380; H -2.227 3.482 1.796; H -3.291 3.070 0.458; H -3.742 2.599 2.112; C 3.068 1.668 -0.716; C 2.149 1.325 -1.833; O 0.876 1.236 -1.453; C 2.575 1.163 -3.104; C 1.734 0.801 -4.235; C 2.427 0.729 -5.572; O 0.543 0.564 -4.135; H 4.060 1.916 -1.085; H 3.149 0.820 -0.031; H 2.664 2.506 -0.146; H 3.628 1.326 -3.288; H 3.255 0.017 -5.533; H 1.717 0.428 -6.339; H 2.854 1.702 -5.827; O -0.999 -0.106 -1.708; H 0.118 0.748 -2.068; H -0.840 -0.956 -2.124"}}, "rates": {"method": "Transition-state theory for this one path, with no tunnelling or recrossing, for a free precursor molecule in 100 Pa of the co-reactant. It's capped where the step or its reverse would outrun the collisions of hard spheres 5 Å across. Where the two bind by over about 90 kJ/mol, most of the precursor can be held as their complex, and reacts more slowly than this. It's the forward rate alone, in the high-pressure limit, so a small molecule at a reactor's pressure can be far slower, and a surface far faster. The rates aren't checked against measurements, and an error of 10 kJ/mol changes one 8-fold at 300 °C. The methods share their entropies, whose error can be tenfold too, and isn't in the spread.", "200 °C": {"log10_of_the_rate_per_s": {"ωB97M-V": -8.3, "PBE0-D3(BJ)": -8.5, "r²SCAN-D4": -8.6, "ωB97M(2)": -9.1}, "spread_across_methods_in_powers_of_ten": 0.8, "in_ωB97M-V": {"set_by": "the saddle", "ΔH_kJ_per_mol": 101, "log10_of_the_prefactor_of_exp(−ΔH/RT)_per_s": 2.8}}, "300 °C": {"log10_of_the_rate_per_s": {"ωB97M-V": -6.3, "PBE0-D3(BJ)": -6.5, "r²SCAN-D4": -6.6, "ωB97M(2)": -6.9}, "spread_across_methods_in_powers_of_ten": 0.6, "in_ωB97M-V": {"set_by": "the saddle", "ΔH_kJ_per_mol": 101, "log10_of_the_prefactor_of_exp(−ΔH/RT)_per_s": 2.9}}, "400 °C": {"log10_of_the_rate_per_s": {"ωB97M-V": -4.9, "PBE0-D3(BJ)": -5.0, "r²SCAN-D4": -5.1, "ωB97M(2)": -5.4}, "spread_across_methods_in_powers_of_ten": 0.5, "in_ωB97M-V": {"set_by": "the saddle", "ΔH_kJ_per_mol": 102, "log10_of_the_prefactor_of_exp(−ΔH/RT)_per_s": 3.0}}}, "species": [{"species": "Rh(acac)3", "name": "tris(acetylacetonato)rhodium", "formula": "C15H21O6Rh", "spin": "singlet", "spins_tried": ["singlet", "triplet", "quintet"], "starts_relaxed": {"by the learned potential": 46, "by DFT, until clearly higher": 6}, "in_PBE0-D3(BJ)": {"bonds_to_the_centre": [{"ligand": "acac", "count": 3, "binds": "by 2 of its 2 possible donor atoms", "distances_Å": {"Rh–O": [1.991, 1.992]}, "sum_of_those_bonds'_orders": 0.84, "ligand's_intrinsic_charge_e": -0.41}], "angles_degrees": {"O–Rh–O": [88, 89, 95, 176]}, "centre's_charge_e": {"intrinsic": 1.23, "Bader": 1.53}, "dipole_moment_D": 0.01, "highest_filled_level_eV": -6.1, "orbital_gap_eV": 5.16, "zero_point_energy_kJ_per_mol": 897.9, "entropy_at_298_K_J_per_mol_K": 684, "strongest_harmonic_infrared_bands_[cm⁻¹,km/mol]": [[1454, 325], [1474, 160], [1510, 230], [1573, 899], [1645, 1541]], "atoms_Å": "Rh 0.000 0.000 0.000; C 1.445 -0.501 3.955; C 1.248 -0.728 2.485; O 0.432 0.071 1.943; C 1.953 -1.757 1.857; C 1.897 -2.100 0.504; C 2.725 -3.248 0.008; O 1.201 -1.539 -0.390; H 0.478 -0.538 4.457; H 1.851 0.501 4.108; H 2.116 -1.233 4.400; H 2.609 -2.347 2.480; H 2.062 -4.016 -0.396; H 3.359 -2.906 -0.811; H 3.343 -3.681 0.791; C -3.554 -2.109 0.947; C -2.617 -0.965 0.696; O -1.441 -1.316 0.396; C -3.097 0.343 0.805; C -2.369 1.517 0.596; C -3.054 2.839 0.770; O -1.151 1.603 0.271; H -4.545 -1.774 1.246; H -3.633 -2.709 0.039; H -3.136 -2.751 1.724; H -4.136 0.458 1.077; H -2.564 3.390 1.576; H -2.937 3.428 -0.141; H -4.112 2.730 1.000; C 2.994 2.612 -1.480; C 1.814 1.686 -1.459; O 1.529 1.237 -0.313; C 1.148 1.409 -2.656; C 0.033 0.583 -2.815; C -0.545 0.395 -4.186; O -0.570 -0.056 -1.907; H 3.238 2.949 -2.485; H 3.857 2.104 -1.045; H 2.778 3.477 -0.850; H 1.534 1.882 -3.547; H -0.031 0.991 -4.936; H -0.482 -0.660 -4.456; H -1.603 0.662 -4.169"}}, {"species": "H2O", "name": "water", "formula": "H2O", "smiles": "O", "spin": "singlet"}, {"species": "Rh(OH)(acac)2", "name": "bis(acetylacetonato)(hydroxo)rhodium", "formula": "C10H15O5Rh", "spin": "singlet", "spins_tried": ["singlet", "triplet", "quintet"], "starts_relaxed": {"by the learned potential": 46, "by DFT, until clearly higher": 4}, "in_PBE0-D3(BJ)": {"bonds_to_the_centre": [{"ligand": "OH", "count": 1, "distances_Å": {"Rh–O": 1.909}, "bond_order": 0.85, "relaxed_force_constant_N_per_m": 349, "ligand's_intrinsic_charge_e": -0.36}, {"ligand": "acac", "count": 2, "binds": "by 2 of its 2 possible donor atoms", "distances_Å": {"Rh–O": [1.985, 1.987]}, "sum_of_those_bonds'_orders": 0.84, "ligand's_intrinsic_charge_e": -0.41}], "angles_degrees": {"O–Rh–O": [86, 91, 94, 178]}, "centre's_charge_e": {"intrinsic": 1.18, "Bader": 1.42}, "dipole_moment_D": 1.45, "highest_filled_level_eV": -5.92, "orbital_gap_eV": 4.02, "zero_point_energy_kJ_per_mol": 634.0, "entropy_at_298_K_J_per_mol_K": 582, "strongest_harmonic_infrared_bands_[cm⁻¹,km/mol]": [[1447, 323], [1473, 123], [1499, 142], [1576, 711], [1633, 1030]], "atoms_Å": "Rh 0.000 0.000 0.000; O -1.845 0.148 0.467; H -2.286 -0.483 -0.110; C -0.352 -4.162 0.727; C -0.105 -2.706 0.983; O -0.140 -1.981 -0.059; C 0.146 -2.274 2.284; C 0.458 -0.967 2.671; C 0.753 -0.682 4.113; O 0.529 0.042 1.913; H -0.286 -4.757 1.635; H 0.373 -4.528 -0.002; H -1.343 -4.284 0.284; H 0.127 -3.024 3.061; H -0.036 -0.040 4.509; H 0.812 -1.589 4.711; H 1.689 -0.128 4.189; C -0.062 4.191 -0.612; C -0.156 2.725 -0.910; O 0.208 1.974 0.040; C -0.614 2.311 -2.165; C -0.716 0.994 -2.608; C -1.154 0.724 -4.015; O -0.458 -0.050 -1.932; H 0.916 4.414 -0.186; H -0.230 4.804 -1.495; H -0.809 4.440 0.145; H -0.884 3.086 -2.867; H -2.050 0.102 -3.999; H -0.377 0.156 -4.531; H -1.358 1.639 -4.566"}}, {"species": "Hacac", "name": "acetylacetone (enol)", "formula": "C5H8O2", "smiles": "CC(=O)/C=C(/C)O", "spin": "singlet"}], "run_times": ["search over shapes, conformers and spins, with the learned potential OrbMol-v2, 4 runs (3 to 43 atoms): 13 to 531 s each on 4 vCPUs (AMD EPYC).", "PBE0-D3(BJ) relaxations and vibrations, in the DFT code (43 atoms): 976 s on 32 vCPUs (AMD EPYC).", "single points in four functionals, with PBE0's charges and bond orders, in the DFT code, 2 runs (43 to 46 atoms): 445 to 1,546 s each on 32 vCPUs (AMD EPYC, Intel Xeon).", "PBE0-D3(BJ) relaxations and vibrations, in the DFT code, 2 runs (3 to 15 atoms): 7 to 47 s each on 4 vCPUs (AMD EPYC).", "single points in four functionals, with PBE0's charges and bond orders, in the DFT code, 2 runs (3 to 15 atoms): 13 to 66 s each on 4 vCPUs (AMD EPYC).", "PBE0-D3(BJ) relaxations and vibrations, in the DFT code (31 atoms): 752 s on 16 vCPUs (AMD EPYC).", "single points in four functionals, with PBE0's charges and bond orders, in the DFT code (31 atoms): 437 s on 16 vCPUs (AMD EPYC).", "PBE0 single points without and with spin–orbit coupling, in the DFT code, 3 runs (31 to 46 atoms): 32 to 121 s each on 16 vCPUs (AMD EPYC, Intel Xeon).", "PBE0 single points without and with spin–orbit coupling, in the DFT code, 2 runs (3 to 15 atoms): 3 to 7 s each on 4 vCPUs (AMD EPYC).", "search for the saddle point, with the learned potential OrbMol-v2, 2 runs (46 atoms): 2,084 to 3,712 s each on 4 vCPUs (AMD EPYC).", "PBE0-D3(BJ) saddle search and vibrations, in the DFT code (46 atoms): 724 s on 32 vCPUs (AMD EPYC)."]}